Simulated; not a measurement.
{"formula": "MgRhGa", "space_group": "P-6m2", "property": "plasma frequency and Fermi velocity", "method": {"name": "r²SCAN", "program": "The DFT code and BoltzTraP2 26.3.1", "known_error": "In our tests on 28 metals, its plasma frequencies missed the measured ones by 13% in the median and were mostly too high, most of all in the magnets Fe and FeSn, at 1.7 and 2.6 times the measured."}, "notes": ["BoltzTraP2 interpolated the bands from 360 irreducible k-points. The sums over the Fermi surface are at 300 K, without spin–orbit coupling. The plasma frequency is Drude's, unscreened. All electrons are taken to have one mean free path λ, which isn't calculated. Correlations that make electrons heavier are left out."], "values": {"plasma_frequency_eV": 6.36, "rms_fermi_velocity_1e5_m_per_s": 8.81, "resistivity_times_mean_free_path_1e-16_ohm_m2": 11.1, "lowest_plasma_frequency_eV": 3.79, "highest_plasma_frequency_eV": 7.31, "resistivity_times_mean_free_path_along_best_axis_1e-16_ohm_m2": 8.61, "resistivity_times_mean_free_path_along_worst_axis_1e-16_ohm_m2": 26.0}, "structure": {"cell": {"a": 4.25, "c": 3.03}, "sites": [["Mg", "1a", 0, 0, 0], ["Rh", "1d", "1/3", "2/3", 0.5], ["Ga", "1f", "2/3", "1/3", 0.5]], "relaxed_in": "r²SCAN", "starting_structure": "a calculated one from the Alexandria database"}, "ground_state": {"method": "r²SCAN", "program": "dft", "energy_above_hull_meV_per_atom": 64, "magnetic_order": "none"}, "notes_on_the_results": {"notes": ["The plasma frequency is 7.31 eV in the ab plane and 3.79 along c, with a root mean square of 6.36. On their own k-mesh, these sums have 0.31 states per eV and atom at the Fermi level.", "The resistivity times λ is 8.61 × 10⁻¹⁶ Ω m² in the ab plane and 26.0 along c, with a harmonic mean of 11.1."]}, "run_times": {"this_property": ["r²SCAN single point with band energies, 3 runs (3 atoms, 1,053 k-points): from 8 s (bands at 360 k-points) to 15 s (bands at 320 k-points) on 4 vCPUs (AMD EPYC), summing to 33 s.", "BoltzTraP2, band interpolation and Boltzmann transport, 2 runs (3 atoms, 2 bands): 6 s (128 irreducible k-points) and 7 s (360 irreducible k-points) on 4 vCPUs (AMD EPYC).", "Together these used 3.1 vCPU-minutes."]}}